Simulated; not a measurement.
{"formula": "Sr3FeTiO7", "space_group": "I4mm", "property": "magnetocrystalline anisotropy and orbital moments", "method": {"name": "r²SCAN with spin–orbit coupling, by second variation with a local stand-in for r²SCAN's exchange–correlation kernel in the spins' response", "program": "dft", "known_error": "On 20 ferromagnetic metals in our tests, given their measured structures and orders, it had the measured easy direction for 15 and the anisotropy constant within a factor of two for 10, but another order can reverse its sign."}, "notes": ["These values belong to the calculated collinear order, which may well not be the real one, and another order would have others.", "The finest k-mesh has 2,304 points, with 92 empty bands and a smearing of 0.1 eV.", "An element's sites are numbered as they come in the structure.", "The remaining notes are on the crystal's structure and ground state.", "r²SCAN+U can choose the wrong magnetic order, or give one to a crystal that really has none."], "caution": "The crystal's structure or ground state is in some doubt; see the notes after the results.", "structure": {"cell": {"a": 3.891, "c": 20.156}, "sites": [["Sr", "2a", 0, 0, 0], ["Sr", "2a", 0, 0, 0.179], ["Sr", "2a", 0, 0, 0.3668], ["Fe", "2a", 0, 0, 0.5847], ["Ti", "2a", 0, 0, 0.7791], ["O", "2a", 0, 0, 0.4894], ["O", "2a", 0, 0, 0.68], ["O", "2a", 0, 0, 0.8756], ["O", "4b", 0, 0.5, 0.0857], ["O", "4b", 0, 0.5, 0.2777]], "relaxed_in": "r²SCAN+U (U = 2.5 eV on Fe and 1.4 eV on Ti)", "starting_structure": "a calculated one, made by putting other elements into a structure from the Materials Project or the Crystallography Open Database and relaxing it with the learned potential PET-OMat"}, "values": {"anisotropy_constant_MJ_per_m3": null}, "ground_state": {"method": "r²SCAN+U", "program": "dft", "energy_above_hull_meV_per_atom": 5, "magnetic_order": "ferromagnetic", "kind_of_order_is_decided_in_this_method": false}, "notes_on_the_results": {"notes": ["None of the figures below is given as a value, since it is an oxide or a halide that comes out as a metal, which is often false and then spoils the anisotropy.", "Spin–orbit coupling is added to the collinear state by second variation. In r²SCAN the spin moments within atomic spheres are Fe 3.17, O1 0.06, O2 0.06, O4 0.12 μB. This calculation leaves out the U, so its moments and gap differ from the ground state's. The net spin moment gives μ₀M = 0.29 T.", "The spins come out lying in the plane at right angles to c. Along c they cost 0.048 meV per magnetic atom more, so K = −0.051 MJ/m³, to within about 0.011 from the k-points and their smearing.", "Orbital moments within atomic spheres, in second variation, with the spins along c and then along a, and positive where parallel to the atom's spin: Fe 0.019 and 0.009; O1 0.000 and 0.002; O4 0.003 and 0.001 μB.", "The remaining notes are on the crystal's structure and ground state.", "The magnetic order is undecided, since the lowest states are too close to rank with confidence.", "The Fe ions lie on a symmetry axis and, by a rough count from the net moment, may have their d level partly filled, and no run started from a Jahn–Teller distortion that alternates from ion to ion. So r²SCAN+U could have missed a gap that needs such a distortion, or an order of the orbitals or charges.", "The crystal comes out as a metal with its U, which suits insulators: a U favours moments, and an order of charges or orbitals that would open a gap can be missed."]}, "run_times": {"this_property": ["r²SCAN single point with force-theorem magnetic anisotropy, 2 runs (12 atoms, 288 k-points, spin-polarised): 47 s and 1.9 min (2,304-point k-mesh for the non-self-consistent bands) on 16 vCPUs (AMD EPYC).", "pymatgen, Ewald sums of magnetic dipoles: 1 s on 4 vCPUs (Intel Xeon).", "Together these used 42 vCPU-minutes."]}}